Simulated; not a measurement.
{"formula": "KNaSO4", "space_group": "P3m1", "property": "electric field gradients and quadrupole couplings", "method": {"name": "r²SCAN", "program": "dft", "known_error": "In our tests on 74 crystals, 83 quadrupole couplings of various elements lay typically 10% from the measured ones, and within 25% four times in five, though small ones can be far off."}, "notes": ["The gradients are for atoms at rest. Vzz is the tensor's principal value of largest size. A coupling is the size of eQVzz/h, for the isotope's tabulated quadrupole moment Q (Stone, IAEA, INDC(NDS)-0833, 2021). A site's number counts its element's sites in the structure's order.", "The remaining notes are on the crystal's structure and ground state.", "The gap in r²SCAN is typically 20 to 30% too narrow, by our tests."], "values": {"sites": {"K1": {"Vzz_1e21_V_per_m2": -1.68, "asymmetry": 0.0, "isotope": "39K", "quadrupole_coupling_size_MHz": 2.45, "highest_NQR_line_MHz": 1.23}, "K2": {"Vzz_1e21_V_per_m2": 0.135, "asymmetry": 0.0, "isotope": "39K", "quadrupole_coupling_size_MHz": 0.197, "highest_NQR_line_MHz": 0.098}, "Na1": {"Vzz_1e21_V_per_m2": -0.095, "asymmetry": 0.0, "Vzz_axis": "along c", "isotope": "23Na", "quadrupole_coupling_size_MHz": 0.239, "highest_NQR_line_MHz": 0.12}, "Na2": {"Vzz_1e21_V_per_m2": -0.38, "asymmetry": 0.0, "Vzz_axis": "along c (towards a neighbouring O)", "isotope": "23Na", "quadrupole_coupling_size_MHz": 0.953, "highest_NQR_line_MHz": 0.476}, "S1": {"Vzz_1e21_V_per_m2": -1.71, "asymmetry": 0.0, "isotope": "33S", "quadrupole_coupling_size_MHz": 2.87, "highest_NQR_line_MHz": 1.43}, "S2": {"Vzz_1e21_V_per_m2": -0.74, "asymmetry": 0.0, "isotope": "33S", "quadrupole_coupling_size_MHz": 1.25, "highest_NQR_line_MHz": 0.623}, "O1": {"Vzz_1e21_V_per_m2": 12.9, "asymmetry": 0.0, "isotope": "17O", "quadrupole_coupling_size_MHz": 8.01, "highest_NQR_line_MHz": 2.4}, "O2": {"Vzz_1e21_V_per_m2": 13.6, "asymmetry": 0.0, "isotope": "17O", "quadrupole_coupling_size_MHz": 8.45, "highest_NQR_line_MHz": 2.53}, "O3": {"Vzz_1e21_V_per_m2": 13.3, "asymmetry": 0.09, "isotope": "17O", "quadrupole_coupling_size_MHz": 8.2, "highest_NQR_line_MHz": 2.46}, "O4": {"Vzz_1e21_V_per_m2": 13.3, "asymmetry": 0.01, "isotope": "17O", "quadrupole_coupling_size_MHz": 8.25, "highest_NQR_line_MHz": 2.47}}}, "structure": {"cell": {"a": 5.581, "c": 7.16}, "sites": [["K", "1a", 0, 0, 0], ["K", "1b", "1/3", "2/3", 0.3328], ["Na", "1a", 0, 0, 0.4988], ["Na", "1c", "2/3", "1/3", 0.7011], ["S", "1b", "1/3", "2/3", 0.7718], ["S", "1c", "2/3", "1/3", 0.2258], ["O", "1b", "1/3", "2/3", 0.9756], ["O", "1c", "2/3", "1/3", 0.0205], ["O", "3d", 0.1891, 0.8109, 0.6981], ["O", "3d", 0.8107, 0.1893, 0.2984]], "relaxed_in": "r²SCAN", "starting_structure": "a calculated one from the Materials Project"}, "ground_state": {"method": "r²SCAN", "program": "dft", "energy_above_hull_meV_per_atom": 14, "magnetic_order": "none"}, "run_times": {"this_property": ["r²SCAN single point with electric field gradients (14 atoms, 243 k-points): 14 s on 4 vCPUs (AMD EPYC)."]}}